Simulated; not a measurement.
{"formula": "Zr2CBi", "space_group": "P6_3/mmc", "property": "relaxed structure and formation energy", "method": {"name": "r²SCAN", "program": "our DFT code", "known_error": "On compounds other than oxides and halides in our tests, it missed measured formation enthalpies by 0.06 eV per atom and volumes by 1.6% on average. Its competing phases and elements may have used any of our builds. Put on one zero, their energies agreed within 0.13 meV per atom in nine of ten, but about one magnetic run in fifty ended in another state."}, "notes": ["A learned potential took the relaxation's first steps, and DFT finished it. No distortion of lower symmetry was looked for, except any that an order of spins or orbitals brings, so the crystal may be unstable against one.", "The values with spin–orbit coupling rest on a further run, with no atom moved. All the others leave it out. In our tests on six compounds, our DFT code and VASP differed by 0.01 eV per atom on average in the coupling's effect on the formation energy.", "The hull is built from a list of measured and predicted phases of these elements, in the same method. Most of those were relaxed by a learned potential and then loosely by DFT, which in a few left the potential's cell as it was.", "In our tests the cohesive energies of 22 transition metals missed by 0.4 eV per atom on average, and a compound carries its elements' errors in proportion.", "Without spin–orbit coupling, which lowers free atoms of Tl, Pb, Bi and Po, the cohesive energy is too high.", "The states at the Fermi level are averaged over about 0.1 eV.", "The formation energy is relative to ω-Zr (lower in r²SCAN than its usual form), graphite and rhombohedral Bi.", "Our list of phases has no other structure of this formula, so none was compared."], "structure": {"cell": {"a": 3.478, "c": 14.372}, "sites": [["Zr", "4f", "1/3", "2/3", 0.5831], ["C", "2a", 0, 0, 0], ["Bi", "2c", "1/3", "2/3", 0.25]], "relaxed_in": "r²SCAN", "before_relaxation": {"source": "a calculated one, made by putting other elements into a structure from the Materials Project or the Crystallography Open Database and relaxing it with the learned potential PET-OMat", "space_group": "P6_3/mmc", "cell": {"a": 3.485, "c": 14.394}, "sites": [["Zr", "4f", "1/3", "2/3", 0.583], ["C", "2a", 0, 0, 0], ["Bi", "2c", "1/3", "2/3", 0.25]]}}, "values": {"formation_energy_eV_per_atom": -0.76, "energy_above_hull_meV_per_atom": 1, "cohesive_energy_eV_per_atom": 6.08, "band_gap_eV": 0.0, "states_at_fermi_level_per_eV_per_atom": 0.45, "unenhanced_sommerfeld_coefficient_mJ_per_K2_per_mol_of_atoms": 1.07, "density_g_per_cm3": 8.9, "volume_Å3_per_atom": 18.82, "magnetic_order": "none", "formation_energy_with_spin_orbit_eV_per_atom": -0.744, "band_gap_with_spin_orbit_eV": 0.0, "states_at_fermi_level_with_spin_orbit_per_eV_per_atom": 0.47, "dimensions_of_bonding": 3, "is_polar": false, "nearest_neighbours_Å": {"Zr–C": 2.34, "Zr–Bi": 3.13}, "neighbours": {"Zr": "3 C at 2.34 Å, 9 Zr (3 at 3.12 and 6 at 3.48 Å) and 3 Bi at 3.13 Å", "C": "6 Zr at 2.34 Å [CZr₆ octahedron, angles 84 to 96°]", "Bi": "6 Zr at 3.13 Å and 6 Bi at 3.48 Å [anticuboctahedron]"}, "lowest_mixture_of_other_formulas": [{"formula": "Zr3C2Bi", "space_group": "P6_3/mmc", "share_of_atoms": 0.75, "formation_energy_eV_per_atom": -0.856, "structure_is_from": "OQMD"}, {"formula": "ZrBi", "space_group": "Cmcm", "share_of_atoms": 0.25, "formation_energy_eV_per_atom": -0.477, "structure_is_from": "the Materials Project"}], "energy_above_that_mixture_meV_per_atom": 1}, "notes_on_the_results": {"notes": ["Through its 3 C, Zr shares edges with 3 Zr, and corners with 9 Zr (Zr–C–Zr 96 to 180°). That count leaves out Bi.", "The relaxed crystal is itself among the listed phases, one from Alexandria.", "No lower state came from starting with parallel or opposed spins."]}, "run_times": {"relaxation_and_ground_state": ["Our DFT code, r²SCAN single point, 8 runs (8 atoms): from 6 s (300 k-points, light settings) to 12 s (300 k-points, spin-polarised, light settings) on 4 vCPUs (AMD EPYC), summing to 74 s.", "Our DFT code, r²SCAN single point, 3 runs (spin-polarised, light settings): from 8 s (16 atoms, 150 k-points) to 46 s (32 atoms, 108 k-points) on 16 vCPUs (AMD EPYC), summing to 66 s.", "Our DFT code, r²SCAN relaxation (8 atoms, 363 k-points, 4 steps): 12 s on 4 vCPUs (AMD EPYC).", "Our DFT code, r²SCAN single point with band energies (8 atoms, 363 k-points, bands at 144 k-points): 13 s on 4 vCPUs (AMD EPYC).", "Our DFT code, r²SCAN single point with density of states (8 atoms, 162 k-points, 1,296-point k-mesh for the density of states): 15 s on 4 vCPUs (AMD EPYC).", "Our DFT code, r²SCAN+SOC single point with density of states (8 atoms, 162 k-points, 1,296-point k-mesh for the density of states): 15 s on 16 vCPUs (AMD EPYC).", "Together these used 29 vCPU-minutes."]}}